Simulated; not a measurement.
{"formula": "PbMnO3", "space_group": "P2/c", "property": "Bader charges", "method": {"name": "r²SCAN+U+rVV10 (U = 1.7 eV on Mn), with Bader's analysis of the density", "program": "our DFT code", "known_error": "In our tests on over 100 crystals, our DFT code's and VASP's mean charges of an element differed by 0.01 e in the median, and by about 0.3 e at most, in perchlorates, where our DFT code's match a calculation with all the electrons."}, "notes": ["Sites are numbered by element in the order of the structure's list, and are given only where an element's atoms differ by 0.05 e or more.", "A Bader charge is not an oxidation state: in a salt it's usually smaller, and in an alloy it also counts how the atoms share the space.", "Our own script averages the atoms' charges, and gives any maximum of the density on a bond between two like atoms of a non-metal or metalloid to those atoms.", "Electrons between the atoms, as in an electride, count as an atom's unless the density has a maximum there.", "The values leave out spin–orbit coupling.", "The remaining notes are on the crystal's structure and ground state.", "r²SCAN+U+rVV10 can choose the wrong magnetic order, or give one to a crystal that really has none."], "caution": "The crystal's structure or ground state is in some doubt; see the notes after the results.", "structure": {"cell": {"a": 9.96, "b": 5.699, "c": 5.247, "beta": 80.08}, "sites": [["Pb", "4g", 0.3742, 0.25, 0.541], ["Mn", "2e", 0, 0.1255, 0.25], ["Mn", "2e", 0, 0.6252, 0.25], ["O", "2f", 0.5, 0.0024, 0.25], ["O", "2f", 0.5, 0.5023, 0.25], ["O", "4g", 0.0965, 0.1231, 0.8882], ["O", "4g", 0.0972, 0.3756, 0.3795]], "relaxed_in": "r²SCAN+U+rVV10 (U = 1.7 eV on Mn)", "starting_structure": "a calculated one from the Materials Project"}, "values": {"mean_charges_e": {"Pb": 1.39, "Mn": 1.94, "O": -1.11}, "charges_of_unlike_sites_e": {"O1": -1.18, "O2": -1.18, "O3": -1.08, "O4": -1.07}, "mean_basin_volumes_Å3": {"Pb": 25.2, "Mn": 7.2, "O": 13.6}}, "ground_state": {"method": "r²SCAN+U+rVV10", "program": "our DFT code", "energy_above_hull_meV_per_atom": 127, "magnetic_order": "ferromagnetic"}, "notes_on_the_results": {"notes": ["The remaining notes are on the crystal's structure and ground state.", "The crystal lies 127 meV per atom above another structure of this formula, one from Alexandria in space group R-3.", "The crystal comes out as a metal with its U, which suits insulators: a U favours moments, and an order of charges or orbitals that would open a gap can be missed."]}, "run_times": {"this_property": ["Our DFT code, r²SCAN+U+rVV10 single point with Bader charges (20 atoms, 336 k-points, spin-polarised): 1.7 min on 16 vCPUs (AMD EPYC)."]}}